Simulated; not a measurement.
{"material": "amorphous Dy₂Ti₂O₇ on Ge₇Sn", "family": "amorphous insulators on silicon, germanium and other cubic channels", "design": {"channel": "Ge7Sn", "host": "Dy", "guest": "Ti", "share": 0.5, "nitrogen": 0}, "what": "one periodic stack of amorphous Dy₂Ti₂O₇ and Ge₇Sn(001), with two interfaces", "formula": "Dy24Sn12Ti24Ge76O100", "method": "A stack is periodic, with two abrupt interfaces on Ge₇Sn(001), and has no native oxide, interlayer, hydrogen or fixed charge. The insulator has just enough extra anions to take the electrons of the faces' cut bonds. The channel is an unstrained, ordered cell of eight atoms, and not a random alloy. The insulator was melted and quenched between the faces by the learned potential PET-MAD, with every mass set to 25 u, under restraints that keep the channel whole, its back bonds free of anions, the anions apart and the film unpolarised. Then r²SCAN relaxed it for up to about eight steps at one k-point, with the channel's inner planes held, and lined up the two sides by the potentials at their atoms. The insulator's edges are medians over 6 cells of the glass alone, which PET-MAD quenched and r²SCAN relaxed. They are from PBE0 with 1/ε∞ of exact exchange, in one snapshot of PET-MAD's zero-point and 300 K vibrations. The channel's edges are HSE06's at r²SCAN's lattice, with the valence edge raised as spin–orbit coupling raises r²SCAN's. The code is our DFT code, but for the channel's lattice and spin–orbit shift and the glass's ε∞, which are VASP's.", "check_against_measurements": {"summary": "This method failed its check, against internal photoemission from one group on 12 channels and photoemission from seven groups on silicon. Between channels, a change in the insulator's conduction edge over the channel's valence edge was 0.68 eV off (root mean square), where 0.5 was allowed and predicting no change gives 0.70. A change of insulator was 0.69 eV off for electrons, against 0.64, and 0.87 for holes, against 0.92. Without silica, both were about twice as far off as predicting no change. Against internal photoemission, the conduction edges of insulators other than silica lay 0.5 eV too low on silicon, on average, and 0.5 eV too high on germanium. Barriers for holes were 0.7 eV too high on average, and Al₂O₃'s and HfO₂'s on silicon 0.9 to 2.3 eV too high. Nine of the alloy channels weren't compared, SiGe among them. The channel's gap, which the barrier for electrons subtracts, is unchecked, as are the density, the permittivity and the bonds.", "properties": {}}, "known_limit": "Where our DFT code holds a lanthanide's 4f shell in the core, it uses pslibrary's PAW files with an added f projector. That projector was set by agreement with VASP, so a repeat in VASP isn't wholly independent.", "caveats": ["The potential feels no long-range field, and it sets where the ions near the interface end up, and so the interface's dipole. Melting eight pairs again in r²SCAN moved their mean barriers by up to 0.7 eV, and the standard errors leave that out.", "A stack has a gap if r²SCAN gives it over 0.3 eV at its one k-point. The others are averaged in, and the mean is unsound if they are the majority.", "The learned potential treated Dy as Y. DFT has Dy with its 4f shell in the core, so the edges leave out any 4f levels.", "By our own rule, a cell is partly crystallised if its cations' strongest Bragg peak is over half a perfect crystal's. Glassy ones have 0.15 to 0.4 of it, and some lie between.", "The hybrid's gaps of these glasses can miss those of real films by about 2 eV either way. Silica's is 9.9 eV against a measured 8.9 (Afanas'ev and Stesmans, 2000)."], "caution": "Some of these results are doubtful; see the notes after them.", "this_stack": {"electron_barrier_ev": 2.667, "hole_barrier_ev": 2.433, "r2scan_gap_at_one_k_point_ev": 0.742}, "mean_of_all_stacks": {"electron_barrier_ev": 2.353, "hole_barrier_ev": 2.746, "percent_with_a_gap": 90.0}, "partly_crystallised": false, "strongest_bragg_peak_of_the_cations": 0.193, "mean_atom_of_the_channel_faces": {"bonds_to_insulator_anions": 2.0, "bonds_to_insulator_cations": 0.0, "bonds_along_the_face": 0.0, "share_with_under_four_bonds": 0.062}, "largest_force_left_ev_angstrom": 0.044, "quench_ps": 13.8, "structure_from_learned_potential": {"lattice_angstrom": [[11.592, 0.0, 0.0], [0.0, 11.592, 0.0], [0.0, 0.0, 31.978]], "sites_fractional": [["Ge", 0.9686, 0.9375, 0.4619], ["Ge", 0.2939, 0.3038, 0.4723], ["Ge", 0.0446, 0.5239, 0.4566], ["Ge", 0.2304, 0.7434, 0.4562], ["Ge", 0.5851, 0.0237, 0.4754], ["Ge", 0.717, 0.2571, 0.4563], ["Ge", 0.5582, 0.5483, 0.4522], ["Ge", 0.747, 0.761, 0.4426], ["Ge", 0.1483, 0.3697, 0.4139], ["Sn", 0.3613, 0.1446, 0.4168], ["Ge", 0.1182, 0.8712, 0.409], ["Sn", 0.3811, 0.6306, 0.4114], ["Ge", 0.6307, 0.388, 0.4056], ["Sn", 0.8808, 0.1252, 0.4201], ["Ge", 0.6213, 0.9004, 0.4087], ["Sn", 0.8873, 0.6177, 0.4073], ["Ge", 0.0069, 0.2561, 0.3679], ["Ge", 0.2479, 0.9994, 0.3659], ["Ge", 0.0048, 0.754, 0.3606], ["Ge", 0.2514, 0.4976, 0.3637], ["Ge", 0.5001, 0.2559, 0.3642], ["Ge", 0.7556, 0.0088, 0.364], ["Ge", 0.505, 0.7637, 0.3639], ["Ge", 0.7526, 0.4996, 0.36], ["Ge", 0.125, 0.125, 0.3187], ["Ge", 0.375, 0.375, 0.3187], ["Ge", 0.125, 0.625, 0.3187], ["Ge", 0.375, 0.875, 0.3187], ["Ge", 0.625, 0.125, 0.3187], ["Ge", 0.875, 0.375, 0.3187], ["Ge", 0.625, 0.625, 0.3187], ["Ge", 0.875, 0.875, 0.3187], ["Ge", 0.0041, 0.9959, 0.2749], ["Ge", 0.2459, 0.2541, 0.2749], ["Ge", 0.0041, 0.4959, 0.2749], ["Ge", 0.2459, 0.7541, 0.2749], ["Ge", 0.5041, 0.9959, 0.2749], ["Ge", 0.7459, 0.2541, 0.2749], ["Ge", 0.5041, 0.4959, 0.2749], ["Ge", 0.7459, 0.7541, 0.2749], ["Ge", 0.125, 0.375, 0.2281], ["Sn", 0.375, 0.125, 0.2281], ["Ge", 0.125, 0.875, 0.2281], ["Sn", 0.375, 0.625, 0.2281], ["Ge", 0.625, 0.375, 0.2281], ["Sn", 0.875, 0.125, 0.2281], ["Ge", 0.625, 0.875, 0.2281], ["Sn", 0.875, 0.625, 0.2281], ["Ge", 0.0041, 0.2541, 0.1813], ["Ge", 0.2459, 0.9959, 0.1813], ["Ge", 0.0041, 0.7541, 0.1813], ["Ge", 0.2459, 0.4959, 0.1813], ["Ge", 0.5041, 0.2541, 0.1813], ["Ge", 0.7459, 0.9959, 0.1813], ["Ge", 0.5041, 0.7541, 0.1813], ["Ge", 0.7459, 0.4959, 0.1813], ["Ge", 0.125, 0.125, 0.1374], ["Ge", 0.375, 0.375, 0.1374], ["Ge", 0.125, 0.625, 0.1374], ["Ge", 0.375, 0.875, 0.1374], ["Ge", 0.625, 0.125, 0.1374], ["Ge", 0.875, 0.375, 0.1374], ["Ge", 0.625, 0.625, 0.1374], ["Ge", 0.875, 0.875, 0.1374], ["Ge", 0.9947, 0.0043, 0.0945], ["Ge", 0.2572, 0.2475, 0.0914], ["Ge", 0.0042, 0.4919, 0.0958], ["Ge", 0.25, 0.755, 0.0935], ["Ge", 0.5143, 0.9874, 0.0901], ["Ge", 0.7401, 0.2559, 0.0891], ["Ge", 0.4948, 0.4976, 0.0921], ["Ge", 0.7474, 0.7524, 0.0945], ["Ge", 0.1284, 0.3776, 0.0505], ["Sn", 0.3901, 0.1146, 0.041], ["Ge", 0.1239, 0.8839, 0.0535], ["Sn", 0.3728, 0.6291, 0.0417], ["Ge", 0.598, 0.3668, 0.0435], ["Sn", 0.8675, 0.119, 0.0403], ["Ge", 0.6423, 0.8631, 0.041], ["Sn", 0.8631, 0.6085, 0.0505], ["Ge", 0.0348, 0.2373, 0.0032], ["Ge", 0.2216, 0.0096, 0.0004], ["Ge", 0.007, 0.7452, 0.0148], ["Ge", 0.1978, 0.5318, 0.0015], ["Ge", 0.5105, 0.2318, 0.9846], ["Ge", 0.802, 0.946, 0.9887], ["Ge", 0.5353, 0.7239, 0.9948], ["Ge", 0.7121, 0.5032, 0.0029], ["O", 0.4018, 0.0671, 0.6681], ["O", 0.8319, 0.6144, 0.8131], ["O", 0.842, 0.0683, 0.6661], ["O", 0.3202, 0.1703, 0.6064], ["Ti", 0.4154, 0.4249, 0.6803], ["Dy", 0.1184, 0.7795, 0.5523], ["O", 0.9419, 0.2872, 0.7824], ["O", 0.9619, 0.8374, 0.5933], ["O", 0.2409, 0.683, 0.591], ["O", 0.3315, 0.8652, 0.6429], ["O", 0.0201, 0.5651, 0.6518], ["Ti", 0.6608, 0.6539, 0.6655], ["O", 0.8068, 0.1105, 0.7658], ["Dy", 0.833, 0.9483, 0.5494], ["O", 0.5848, 0.1568, 0.7941], ["O", 0.6507, 0.6672, 0.4738], ["Dy", 0.7486, 0.5752, 0.8725], ["O", 0.5198, 0.5535, 0.6777], ["O", 0.0226, 0.3066, 0.9527], ["Dy", 0.6749, 0.9826, 0.7768], ["Ti", 0.5038, 0.7221, 0.827], ["O", 0.0861, 0.6368, 0.9844], ["O", 0.7836, 0.4139, 0.9666], ["O", 0.6085, 0.2392, 0.8763], ["O", 0.3385, 0.9885, 0.8747], ["O", 0.5806, 0.7188, 0.6198], ["Ti", 0.6597, 0.3801, 0.6707], ["O", 0.0974, 0.0055, 0.8788], ["Dy", 0.4634, 0.1245, 0.8504], ["Dy", 0.1084, 0.9517, 0.7494], ["Ti", 0.4854, 0.6399, 0.7368], ["Dy", 0.1536, 0.5196, 0.5998], ["O", 0.7962, 0.737, 0.6615], ["O", 0.4989, 0.9716, 0.74], ["O", 0.486, 0.5433, 0.5839], ["Ti", 0.2374, 0.4468, 0.7472], ["O", 0.7079, 0.4075, 0.8225], ["O", 0.9001, 0.5856, 0.7312], ["Ti", 0.0276, 0.5309, 0.7066], ["O", 0.5247, 0.8878, 0.8172], ["Ti", 0.5749, 0.3804, 0.8536], ["Dy", 0.1001, 0.5691, 0.9011], ["O", 0.1253, 0.6447, 0.4794], ["O", 0.2149, 0.4673, 0.9528], ["O", 0.7795, 0.5581, 0.555], ["O", 0.7303, 0.9151, 0.7171], ["O", 0.827, 0.2513, 0.896], ["O", 0.152, 0.1469, 0.9827], ["O", 0.3736, 0.7072, 0.8567], ["Ti", 0.2706, 0.3578, 0.8334], ["O", 0.398, 0.7401, 0.7757], ["O", 0.5535, 0.3595, 0.7192], ["O", 0.6581, 0.6599, 0.7255], ["Dy", 0.4823, 0.1843, 0.7353], ["Ti", 0.4185, 0.9148, 0.69], ["O", 0.0262, 0.6181, 0.5656], ["Dy", 0.7363, 0.5137, 0.7627], ["Ti", 0.4405, 0.4403, 0.5473], ["Dy", 0.3356, 0.8284, 0.9098], ["O", 0.6295, 0.7208, 0.8658], ["O", 0.6246, 0.1319, 0.6919], ["O", 0.9711, 0.2547, 0.653], ["Dy", 0.0382, 0.8722, 0.9175], ["Dy", 0.8643, 0.2076, 0.7134], ["Ti", 0.27, 0.2749, 0.5663], ["O", 0.6794, 0.0157, 0.6076], ["Dy", 0.7273, 0.8815, 0.8708], ["O", 0.1587, 0.0501, 0.6454], ["O", 0.0125, 0.9331, 0.5138], ["O", 0.4034, 0.2651, 0.9478], ["O", 0.2276, 0.8932, 0.8077], ["O", 0.9674, 0.4572, 0.4968], ["Dy", 0.3911, 0.6703, 0.6313], ["Ti", 0.5856, 0.8853, 0.5988], ["O", 0.7131, 0.8119, 0.5681], ["O", 0.1024, 0.0933, 0.8001], ["O", 0.4428, 0.7472, 0.6978], ["O", 0.559, 0.5982, 0.7926], ["O", 0.157, 0.3215, 0.6022], ["O", 0.801, 0.8459, 0.8043], ["Ti", 0.9284, 0.7365, 0.8223], ["O", 0.4271, 0.3407, 0.8357], ["Dy", 0.7831, 0.2182, 0.8198], ["Dy", 0.5223, 0.1672, 0.614], ["O", 0.2563, 0.5004, 0.8029], ["O", 0.1863, 0.4101, 0.8772], ["Ti", 0.2104, 0.037, 0.8442], ["O", 0.7238, 0.5187, 0.647], ["Dy", 0.2257, 0.2809, 0.9277], ["O", 0.2848, 0.4389, 0.5512], ["O", 0.4799, 0.7983, 0.5534], ["O", 0.9164, 0.4965, 0.9008], ["Ti", 0.2944, 0.0084, 0.6199], ["Ti", 0.3825, 0.9246, 0.7798], ["Dy", 0.8607, 0.783, 0.7266], ["O", 0.4432, 0.9963, 0.4937], ["O", 0.6925, 0.0192, 0.512], ["O", 0.9307, 0.8453, 0.979], ["O", 0.8938, 0.7797, 0.8796], ["O", 0.5774, 0.0218, 0.8974], ["O", 0.1642, 0.7431, 0.9088], ["O", 0.302, 0.4994, 0.6497], ["O", 0.0617, 0.6487, 0.84], ["O", 0.5652, 0.9057, 0.6575], ["O", 0.473, 0.7932, 0.9533], ["Ti", 0.6884, 0.1203, 0.9084], ["Ti", 0.8845, 0.3613, 0.9276], ["O", 0.3766, 0.5168, 0.7345], ["O", 0.7873, 0.9829, 0.9353], ["Ti", 0.6944, 0.0064, 0.6722], ["O", 0.246, 0.9426, 0.5688], ["O", 0.2722, 0.8133, 0.5029], ["O", 0.3585, 0.0762, 0.794], ["O", 0.2149, 0.3023, 0.7824], ["Dy", 0.1627, 0.2392, 0.665], ["O", 0.1525, 0.5889, 0.7377], ["O", 0.8958, 0.3427, 0.5743], ["O", 0.21, 0.9246, 0.9561], ["O", 0.5034, 0.3356, 0.6444], ["O", 0.0944, 0.3845, 0.7171], ["O", 0.0205, 0.7925, 0.7782], ["O", 0.9978, 0.8847, 0.7], ["O", 0.26, 0.2007, 0.8627], ["O", 0.2896, 0.9166, 0.7295], ["O", 0.5253, 0.5077, 0.5039], ["O", 0.6383, 0.176, 0.9628], ["Dy", 0.2058, 0.6937, 0.799], ["O", 0.6401, 0.6186, 0.9757], ["O", 0.7594, 0.0606, 0.855], ["O", 0.5842, 0.1724, 0.4599], ["O", 0.46, 0.9954, 0.5834], ["O", 0.843, 0.8433, 0.4758], ["O", 0.0638, 0.144, 0.7215], ["Dy", 0.9884, 0.9718, 0.6404], ["Dy", 0.8864, 0.6576, 0.6059], ["Ti", 0.3805, 0.909, 0.5369], ["O", 0.9094, 0.0919, 0.5865], ["Ti", 0.8697, 0.2252, 0.6123], ["O", 0.3152, 0.3139, 0.7077], ["O", 0.7202, 0.2696, 0.6328], ["O", 0.7437, 0.3389, 0.5021], ["O", 0.7708, 0.3731, 0.7131], ["Dy", 0.6139, 0.654, 0.5491], ["O", 0.5935, 0.4835, 0.8915], ["Ti", 0.0769, 0.2237, 0.7705], ["O", 0.2236, 0.2256, 0.5145], ["O", 0.4511, 0.2884, 0.5597], ["Ti", 0.8469, 0.4295, 0.5322]]}, "structure_after_r2scan": {"lattice_angstrom": [[11.592, 0.0, 0.0], [0.0, 11.592, 0.0], [0.0, 0.0, 31.978]], "sites_fractional": [["Ge", 0.9695, 0.9334, 0.4608], ["Ge", 0.2983, 0.3035, 0.4733], ["Ge", 0.0436, 0.5187, 0.4556], ["Ge", 0.2307, 0.7394, 0.4558], ["Ge", 0.5844, 0.0176, 0.474], ["Ge", 0.7184, 0.252, 0.4558], ["Ge", 0.5585, 0.5438, 0.4528], ["Ge", 0.7464, 0.7576, 0.4423], ["Ge", 0.1495, 0.366, 0.412], ["Sn", 0.3529, 0.1472, 0.4151], ["Ge", 0.1186, 0.8667, 0.4089], ["Sn", 0.3825, 0.6283, 0.4119], ["Ge", 0.632, 0.3848, 0.406], ["Sn", 0.8814, 0.1216, 0.4204], ["Ge", 0.6205, 0.8962, 0.4074], ["Sn", 0.8865, 0.615, 0.4069], ["Ge", 0.0061, 0.2547, 0.367], ["Ge", 0.2466, 0.9973, 0.3652], ["Ge", 0.0043, 0.7522, 0.3602], ["Ge", 0.2515, 0.4973, 0.3632], ["Ge", 0.4983, 0.2549, 0.3642], ["Ge", 0.7553, 0.0072, 0.3637], ["Ge", 0.5036, 0.7611, 0.3631], ["Ge", 0.7511, 0.4974, 0.3596], ["Ge", 0.125, 0.125, 0.3187], ["Ge", 0.375, 0.375, 0.3187], ["Ge", 0.125, 0.625, 0.3187], ["Ge", 0.375, 0.875, 0.3187], ["Ge", 0.625, 0.125, 0.3187], ["Ge", 0.875, 0.375, 0.3187], ["Ge", 0.625, 0.625, 0.3187], ["Ge", 0.875, 0.875, 0.3187], ["Ge", 0.0041, 0.9959, 0.2749], ["Ge", 0.2459, 0.2541, 0.2749], ["Ge", 0.0041, 0.4959, 0.2749], ["Ge", 0.2459, 0.7541, 0.2749], ["Ge", 0.5041, 0.9959, 0.2749], ["Ge", 0.7459, 0.2541, 0.2749], ["Ge", 0.5041, 0.4959, 0.2749], ["Ge", 0.7459, 0.7541, 0.2749], ["Ge", 0.125, 0.375, 0.2281], ["Sn", 0.375, 0.125, 0.2281], ["Ge", 0.125, 0.875, 0.2281], ["Sn", 0.375, 0.625, 0.2281], ["Ge", 0.625, 0.375, 0.2281], ["Sn", 0.875, 0.125, 0.2281], ["Ge", 0.625, 0.875, 0.2281], ["Sn", 0.875, 0.625, 0.2281], ["Ge", 0.0041, 0.2541, 0.1813], ["Ge", 0.2459, 0.9959, 0.1813], ["Ge", 0.0041, 0.7541, 0.1813], ["Ge", 0.2459, 0.4959, 0.1813], ["Ge", 0.5041, 0.2541, 0.1813], ["Ge", 0.7459, 0.9959, 0.1813], ["Ge", 0.5041, 0.7541, 0.1813], ["Ge", 0.7459, 0.4959, 0.1813], ["Ge", 0.125, 0.125, 0.1374], ["Ge", 0.375, 0.375, 0.1374], ["Ge", 0.125, 0.625, 0.1374], ["Ge", 0.375, 0.875, 0.1374], ["Ge", 0.625, 0.125, 0.1374], ["Ge", 0.875, 0.375, 0.1374], ["Ge", 0.625, 0.625, 0.1374], ["Ge", 0.875, 0.875, 0.1374], ["Ge", 0.9945, 0.0039, 0.0946], ["Ge", 0.2584, 0.2471, 0.0914], ["Ge", 0.0045, 0.4906, 0.0958], ["Ge", 0.2507, 0.7553, 0.0938], ["Ge", 0.5142, 0.9877, 0.0902], ["Ge", 0.7396, 0.2544, 0.089], ["Ge", 0.4945, 0.4959, 0.0921], ["Ge", 0.748, 0.7507, 0.0946], ["Ge", 0.1297, 0.377, 0.0504], ["Sn", 0.387, 0.1113, 0.0402], ["Ge", 0.122, 0.8816, 0.0539], ["Sn", 0.3711, 0.628, 0.0417], ["Ge", 0.5977, 0.3649, 0.0435], ["Sn", 0.8683, 0.119, 0.0388], ["Ge", 0.6409, 0.86, 0.041], ["Sn", 0.8622, 0.6057, 0.0503], ["Ge", 0.0363, 0.2373, 0.0035], ["Ge", 0.2174, 0.0056, 0.0008], ["Ge", 0.0041, 0.7435, 0.0159], ["Ge", 0.1961, 0.5306, 0.0011], ["Ge", 0.5079, 0.2302, 0.9851], ["Ge", 0.8002, 0.9442, 0.9893], ["Ge", 0.5337, 0.7224, 0.9951], ["Ge", 0.7104, 0.5018, 0.0033], ["O", 0.3949, 0.0679, 0.6682], ["O", 0.8298, 0.6101, 0.8115], ["O", 0.8383, 0.0695, 0.6662], ["O", 0.3171, 0.1664, 0.6062], ["Ti", 0.4153, 0.4255, 0.6811], ["Dy", 0.1215, 0.7801, 0.5523], ["O", 0.9397, 0.2789, 0.7835], ["O", 0.9647, 0.8381, 0.5931], ["O", 0.2429, 0.6824, 0.5909], ["O", 0.328, 0.8633, 0.6435], ["O", 0.0206, 0.5711, 0.6508], ["Ti", 0.6597, 0.6471, 0.6656], ["O", 0.7983, 0.1078, 0.7647], ["Dy", 0.8352, 0.9429, 0.5491], ["O", 0.5814, 0.1541, 0.7941], ["O", 0.6512, 0.6636, 0.4737], ["Dy", 0.7446, 0.5684, 0.8704], ["O", 0.511, 0.5591, 0.6785], ["O", 0.0197, 0.305, 0.9529], ["Dy", 0.6701, 0.9781, 0.7768], ["Ti", 0.5006, 0.7206, 0.827], ["O", 0.0848, 0.637, 0.9847], ["O", 0.7775, 0.4113, 0.9659], ["O", 0.607, 0.2347, 0.8757], ["O", 0.3365, 0.9831, 0.875], ["O", 0.5802, 0.7175, 0.62], ["Ti", 0.6609, 0.3668, 0.6712], ["O", 0.0951, 0.999, 0.8797], ["Dy", 0.4595, 0.1214, 0.8505], ["Dy", 0.1064, 0.9461, 0.7495], ["Ti", 0.4841, 0.6386, 0.7373], ["Dy", 0.1526, 0.5211, 0.5998], ["O", 0.7955, 0.7286, 0.6619], ["O", 0.4949, 0.9736, 0.74], ["O", 0.4833, 0.5447, 0.5848], ["Ti", 0.235, 0.443, 0.7466], ["O", 0.7033, 0.406, 0.8221], ["O", 0.8986, 0.5804, 0.7299], ["Ti", 0.0291, 0.5326, 0.7053], ["O", 0.519, 0.886, 0.8169], ["Ti", 0.5709, 0.3751, 0.8533], ["Dy", 0.0951, 0.5636, 0.9008], ["O", 0.1252, 0.6386, 0.4774], ["O", 0.2115, 0.4662, 0.9523], ["O", 0.7815, 0.5518, 0.5548], ["O", 0.7251, 0.9132, 0.7162], ["O", 0.8241, 0.2498, 0.8956], ["O", 0.1509, 0.1447, 0.9827], ["O", 0.3707, 0.7042, 0.8566], ["Ti", 0.2664, 0.355, 0.8334], ["O", 0.3942, 0.7379, 0.7757], ["O", 0.5547, 0.3599, 0.7198], ["O", 0.6584, 0.6544, 0.7253], ["Dy", 0.4789, 0.1831, 0.7355], ["Ti", 0.4148, 0.9142, 0.6903], ["O", 0.0277, 0.6198, 0.5643], ["Dy", 0.736, 0.5068, 0.761], ["Ti", 0.4376, 0.441, 0.5483], ["Dy", 0.3319, 0.8231, 0.9103], ["O", 0.6287, 0.7178, 0.8646], ["O", 0.6133, 0.133, 0.6879], ["O", 0.9741, 0.2464, 0.6525], ["Dy", 0.0367, 0.8658, 0.9185], ["Dy", 0.8723, 0.204, 0.7145], ["Ti", 0.2687, 0.2752, 0.567], ["O", 0.6886, 0.0046, 0.6064], ["Dy", 0.7296, 0.8768, 0.8707], ["O", 0.1548, 0.0476, 0.6453], ["O", 0.0128, 0.9288, 0.5128], ["O", 0.4007, 0.2646, 0.9483], ["O", 0.2263, 0.8885, 0.8077], ["O", 0.9706, 0.451, 0.4966], ["Dy", 0.3897, 0.6698, 0.633], ["Ti", 0.5894, 0.8808, 0.5981], ["O", 0.7233, 0.7995, 0.5693], ["O", 0.0959, 0.0815, 0.8015], ["O", 0.4463, 0.7523, 0.6989], ["O", 0.5566, 0.5984, 0.7919], ["O", 0.1587, 0.3234, 0.6035], ["O", 0.7985, 0.8422, 0.8039], ["Ti", 0.9281, 0.7309, 0.8219], ["O", 0.4231, 0.3335, 0.8353], ["Dy", 0.7754, 0.2141, 0.8194], ["Dy", 0.5159, 0.1623, 0.6171], ["O", 0.2531, 0.4957, 0.8031], ["O", 0.1821, 0.4059, 0.8773], ["Ti", 0.2083, 0.0323, 0.8455], ["O", 0.7144, 0.5077, 0.6487], ["Dy", 0.2235, 0.2795, 0.9282], ["O", 0.282, 0.4396, 0.5504], ["O", 0.4894, 0.7979, 0.5505], ["O", 0.9116, 0.4926, 0.9002], ["Ti", 0.2897, 0.0055, 0.6198], ["Ti", 0.379, 0.9218, 0.7803], ["Dy", 0.8558, 0.7787, 0.727], ["O", 0.4422, 0.9915, 0.4924], ["O", 0.6917, 0.0042, 0.5104], ["O", 0.9274, 0.8437, 0.9796], ["O", 0.8942, 0.7761, 0.8791], ["O", 0.5738, 0.0178, 0.8968], ["O", 0.1617, 0.7375, 0.9085], ["O", 0.301, 0.4986, 0.6504], ["O", 0.0597, 0.6427, 0.8394], ["O", 0.56, 0.9114, 0.6555], ["O", 0.4718, 0.7886, 0.9528], ["Ti", 0.6842, 0.1151, 0.9085], ["Ti", 0.8806, 0.3582, 0.9278], ["O", 0.3744, 0.5152, 0.7353], ["O", 0.7823, 0.9776, 0.9357], ["Ti", 0.6913, 0.006, 0.6716], ["O", 0.2476, 0.9391, 0.5684], ["O", 0.272, 0.808, 0.5027], ["O", 0.3534, 0.0731, 0.7948], ["O", 0.2096, 0.2991, 0.7824], ["Dy", 0.1648, 0.237, 0.6653], ["O", 0.1531, 0.5882, 0.7375], ["O", 0.8984, 0.3376, 0.574], ["O", 0.2071, 0.9213, 0.9562], ["O", 0.5028, 0.3338, 0.6456], ["O", 0.0946, 0.3864, 0.7141], ["O", 0.0195, 0.7865, 0.7779], ["O", 0.9903, 0.8846, 0.7008], ["O", 0.2555, 0.1962, 0.8633], ["O", 0.286, 0.9146, 0.7293], ["O", 0.5269, 0.5044, 0.5049], ["O", 0.6337, 0.173, 0.9625], ["Dy", 0.2041, 0.6894, 0.7988], ["O", 0.6378, 0.6167, 0.9762], ["O", 0.7552, 0.0568, 0.8546], ["O", 0.5874, 0.167, 0.4598], ["O", 0.4621, 0.9915, 0.5829], ["O", 0.8451, 0.8381, 0.4744], ["O", 0.0661, 0.1414, 0.7231], ["Dy", 0.9848, 0.9721, 0.6408], ["Dy", 0.8855, 0.6629, 0.6033], ["Ti", 0.3847, 0.907, 0.5369], ["O", 0.9097, 0.0873, 0.5862], ["Ti", 0.8702, 0.2201, 0.6123], ["O", 0.3149, 0.3129, 0.709], ["O", 0.7198, 0.2626, 0.6311], ["O", 0.7453, 0.3348, 0.5015], ["O", 0.7732, 0.363, 0.7137], ["Dy", 0.6162, 0.6487, 0.5495], ["O", 0.5892, 0.479, 0.8908], ["Ti", 0.0756, 0.2137, 0.7737], ["O", 0.2251, 0.2272, 0.5145], ["O", 0.4465, 0.29, 0.5623], ["Ti", 0.8487, 0.4238, 0.5319]]}, "definitions": "The barrier for holes is the channel's valence edge less the insulator's, and that for electrons is the insulator's conduction edge less the channel's. By our own rule, the glass's valence edge passes over one filled level for every 20 anions, which in oxides usually puts it 0.2 to 0.7 eV under the highest, and with nitrogen can put it further. Its conduction edge passes over up to as many empty levels that are spread over fewer than ten atoms.", "notes_on_the_results": {"caveats": ["The channel has next to no gap in this calculation, and any that the real one has would lower the barrier for electrons."]}, "run_times": ["r²SCAN and HSE06 on the channel's crystal in our DFT code (8 atoms): 55 s on 16 vCPUs (Intel Xeon).", "melt, quench and vibrations of the glass with PET-MAD, 6 runs (99 atoms): 981 to 2,025 s each on 4 vCPUs (AMD EPYC, Intel Xeon).", "r²SCAN relaxation of the glass in our DFT code, 6 runs (99 atoms): 337 to 877 s each on 16 vCPUs (Intel Xeon).", "levels of the glass in our DFT code, once with HSE06 and twice with dielectric-dependent PBE0, 6 runs (99 atoms): 221 to 530 s each on 16 vCPUs (AMD EPYC, Intel Xeon).", "melt and quench of the insulator on the channel with PET-MAD, 10 runs (236 atoms): 574 to 1,165 s each on 16 vCPUs (AMD EPYC, Intel Xeon).", "r²SCAN relaxation of the stack in our DFT code, 10 runs (236 atoms): 508 to 1,145 s each on 16 vCPUs (Intel Xeon)."]}